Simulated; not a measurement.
{"material": "amorphous SiO₂/largely crystalline HfO₂ with an oxide layer of 50% Ce and 50% Sc", "family": "dipole layers between amorphous silica and largely crystalline hafnia", "design": {"dopant": "Sc", "codopant": "Ce", "share": 50}, "added_cations_1e14_per_cm2": {"Ce": 3.63, "Sc": 3.63}, "method": "Learned potentials made this structure. NEP89 quenched the two films, and PET-MAD relaxed them, and then, with every mass set to 25 u, melted the middle of the stack at 5000 K, held it at 3200 K for 4.5 ps, cooled it to 1400 K in 9 ps and then to 100 K, and relaxed it. r²SCAN at 500 eV (PAW, Γ point, dipole correction) then relaxed it for up to 12 steps, towards 0.12 eV/Å. Atoms tagged 0 stayed where the potentials put them, and those tagged 2 moved as one body. The undoped stacks' and crystalline oxides' values were calculated beforehand in the DFT code, with the same PAW files. A threshold shift is the vacuum step of a blank, which is the same stack with a layer of HfO₂, less this stack's.", "check_against_measurements": "This method missed its check: for six elements, differences between mean shifts were 0.32 V off, where 0.25 was allowed and predicting no change gives 0.44. That supports a large change's direction, and not its size. The other quantities are unchecked. No measured shift was compared for Ce. Measured with Sc alone, in other stacks: −0.05 V for a whole film of its oxide, with fixed charge taken out (Adachi et al., ECS Transactions 11(4), 157, 2007).", "limits": "There is no silicon channel, gate metal or fixed charge, and the layer was put at the interface by hand. The potentials have no explicit long-range electrostatics. PET-MAD's energies favour large dipoles more than r²SCAN's do, so it probably exaggerates differences between layers. The slab's free faces can set its gap. The melt's height is fixed by an assumed volume for each oxide, which the added thickness mostly repeats.", "note": "This is one small glass. Its step scatters from glass to glass by 0.6 to 1.2 V, depending on the layer, so only the mean of many is a prediction. A state's shares are as the DFT code divides it among the atoms, and another division would give other shares.", "zero_of_the_shifts": "The blank only adds HfO₂ to HfO₂, which should shift nothing, yet its vacuum step lies 0.26 ± 0.05 V from that of the stack with no layer, for an unknown cause. So the zero of these shifts is unsure by about that much, and those from the blank were mostly more negative than the measured ones.", "threshold_shift_of_all_cells_V": {"mean": -0.417, "standard_error": 0.062, "cells": 126, "mean_from_the_stack_with_no_layer": -0.152}, "r2SCAN": {"vacuum_step_hafnia_less_silica_eV": -2.037, "slab_gap_eV": 1.124, "highest_filled_state_shares": {"Si": 0.03, "O": 0.94, "Hf": 0.0, "Ce": 0.03, "Sc": 0.0}, "lowest_empty_state_shares": {"Si": 0.0, "O": 0.04, "Hf": 0.0, "Ce": 0.96, "Sc": 0.0}, "threshold_shift_V": 1.416, "largest_force_left_eV_per_angstrom": 0.086, "dopants": {"Ce": {"effective_coordination_number": 4.85, "oxygen_bond_angstrom": 2.215, "share_of_its_oxygens_on_Si": 0.44, "share_of_its_oxygens_on_Hf": 0.44}, "Sc": {"effective_coordination_number": 4.74, "oxygen_bond_angstrom": 2.067, "share_of_its_oxygens_on_Si": 0.53, "share_of_its_oxygens_on_Hf": 0.47}}, "Si_O_Si_bridges": 38, "oxygens_on_one_Si": 21, "O_O_bonds": 0}, "structure_from_the_learned_potentials": {"cell_angstrom": [10.5, 10.5, 30.0], "elements": "Si O O Si Si O O O O Si O O O Si O Si O Si O O O O Si O Si Si Si Si O O Si O O O Si Si Si Si O O O O Si O O O Si O O O O O O O O Si O O O O O O O O O Si O Si O Si O Si O O O Hf O O Hf O Hf Hf Hf O O Hf Hf O Hf O O O Hf O Hf O O O O O Hf Hf O O Hf O Hf O O O O O O Hf Hf O O Hf O O O O O Hf O Hf O O O Hf O Hf O O O Hf Hf O O Hf O O O O O O O O O Ce O Sc O O O Ce Sc Ce Sc O O O Ce Sc O O", "tags": "0111101011101010110111000111001100110100100001010011111111011110001000012122112121212112222112111121222122111121111221221211222222122112121121211111111111111111111111", "positions_angstrom": [[6.169, 8.598, 8.87], [1.909, 10.263, 14.094], [9.163, 0.912, 10.583], [3.057, 0.115, 15.159], [8.14, 6.123, 12.081], [3.147, 6.063, 7.111], [3.581, 6.406, 11.19], [7.966, 6.501, 6.368], [5.383, 8.148, 10.223], [7.525, 10.289, 16.174], [10.431, 2.818, 12.439], [3.481, 0.656, 8.531], [8.998, 6.209, 17.247], [1.668, 5.991, 7.801], [6.903, 7.376, 15.213], [1.436, 3.488, 6.502], [1.304, 8.788, 16.519], [3.707, 2.826, 13.81], [7.749, 8.847, 9.062], [3.522, 6.117, 15.256], [5.008, 1.225, 10.54], [1.204, 7.242, 11.866], [9.06, 3.06, 6.848], [9.16, 4.525, 7.492], [2.323, 1.757, 8.719], [10.43, 4.0, 11.316], [6.157, 3.815, 12.542], [1.997, 6.227, 10.877], [2.502, 4.258, 5.489], [5.231, 5.897, 5.711], [8.785, 7.851, 9.769], [9.376, 5.125, 11.833], [0.892, 1.212, 9.24], [1.892, 6.64, 9.281], [8.175, 8.064, 14.49], [2.478, 4.954, 15.518], [6.396, 6.218, 6.855], [4.293, 7.888, 11.41], [6.425, 4.864, 7.792], [9.197, 1.808, 7.881], [7.8, 9.701, 14.618], [5.918, 7.503, 7.711], [6.14, 3.351, 7.215], [2.119, 2.193, 7.166], [5.834, 2.175, 8.285], [3.01, 2.8, 9.795], [3.899, 4.96, 6.138], [4.887, 7.891, 12.914], [10.445, 3.09, 5.907], [4.702, 3.563, 6.466], [0.965, 5.535, 15.707], [3.35, 2.225, 12.358], [1.375, 4.742, 11.131], [9.975, 3.286, 9.922], [6.858, 5.269, 12.584], [4.126, 2.529, 10.959], [5.192, 3.719, 11.217], [8.46, 7.326, 13.116], [7.493, 2.953, 6.333], [8.828, 3.145, 17.052], [7.857, 6.964, 10.762], [10.039, 8.672, 10.329], [7.412, 3.544, 18.875], [9.209, 6.753, 8.699], [0.376, 6.528, 6.881], [5.028, 0.92, 8.949], [3.916, 1.57, 14.866], [9.854, 1.72, 9.364], [5.696, 10.062, 8.449], [9.309, 6.097, 7.251], [1.32, 4.409, 7.862], [7.334, 2.421, 17.38], [7.406, 10.117, 22.693], [7.464, 8.669, 18.952], [2.152, 2.381, 24.459], [5.656, 3.753, 22.984], [7.359, 5.967, 18.988], [2.096, 6.168, 20.725], [3.908, 6.336, 24.086], [2.13, 8.716, 20.736], [2.155, 3.751, 22.986], [5.687, 9.937, 18.995], [9.155, 9.003, 22.986], [9.136, 0.948, 20.506], [5.658, 5.191, 24.51], [7.392, 2.208, 20.428], [0.445, 7.395, 20.406], [7.404, 7.591, 22.502], [0.408, 6.338, 24.086], [0.403, 7.59, 22.502], [9.155, 7.632, 24.459], [5.563, 6.221, 20.53], [9.155, 10.015, 19.044], [5.657, 10.441, 24.509], [2.184, 4.748, 19.246], [8.944, 9.965, 16.942], [2.112, 3.458, 20.851], [0.222, 0.891, 18.496], [2.152, 7.631, 24.461], [2.34, 0.838, 16.546], [2.155, 9.002, 22.988], [7.407, 6.338, 24.085], [3.9, 7.59, 22.503], [9.612, 7.967, 15.273], [0.406, 1.088, 24.084], [0.405, 10.116, 22.696], [0.384, 2.105, 20.333], [4.037, 9.396, 15.432], [2.183, 1.001, 20.22], [9.27, 6.193, 20.456], [0.402, 2.34, 22.5], [6.335, 9.502, 16.962], [5.826, 3.108, 17.161], [0.264, 7.062, 16.764], [7.386, 7.328, 20.49], [9.155, 10.441, 24.51], [3.899, 2.34, 22.5], [5.541, 4.944, 18.799], [0.407, 4.867, 22.696], [2.156, 10.44, 24.51], [3.872, 3.415, 18.928], [5.653, 2.383, 24.455], [3.712, 5.969, 18.845], [3.86, 7.37, 20.371], [2.158, 5.19, 24.511], [3.906, 1.089, 24.084], [9.153, 2.383, 24.455], [3.906, 4.866, 22.696], [5.653, 7.632, 24.458], [9.156, 3.754, 22.984], [5.724, 0.877, 20.51], [7.406, 1.089, 24.082], [3.905, 10.116, 22.696], [9.164, 8.746, 20.862], [10.029, 9.953, 13.094], [5.655, 9.004, 22.985], [4.0, 2.028, 20.4], [7.401, 2.342, 22.499], [5.656, 3.422, 20.848], [9.128, 4.882, 18.906], [9.157, 5.191, 24.51], [5.657, 6.07, 17.198], [7.406, 4.868, 22.694], [4.041, 8.742, 18.805], [7.251, 2.627, 12.631], [0.169, 8.653, 18.796], [2.509, 3.771, 14.357], [5.098, 3.654, 13.792], [9.17, 3.49, 20.782], [2.141, 9.949, 18.483], [0.423, 3.528, 18.81], [0.153, 9.844, 15.096], [0.681, 6.078, 18.599], [7.272, 1.378, 16.04], [7.388, 1.096, 18.545], [1.078, 9.322, 11.622], [4.769, 7.617, 14.832], [8.957, 1.334, 12.75], [4.001, 2.354, 17.093], [2.565, 3.937, 16.865], [5.672, 8.739, 20.804], [10.173, 1.352, 15.111], [0.348, 2.483, 16.621], [7.164, 7.216, 17.245], [3.13, 9.05, 11.233], [4.216, 0.86, 18.471]]}, "structure_after_r2SCAN": {"cell_angstrom": [10.5, 10.5, 30.0], "elements": "Si O O Si Si O O O O Si O O O Si O Si O Si O O O O Si O Si Si Si Si O O Si O O O Si Si Si Si O O O O Si O O O Si O O O O O O O O Si O O O O O O O O O Si O Si O Si O Si O O O Hf O O Hf O Hf Hf Hf O O Hf Hf O Hf O O O Hf O Hf O O O O O Hf Hf O O Hf O Hf O O O O O O Hf Hf O O Hf O O O O O Hf O Hf O O O Hf O Hf O O O Hf Hf O O Hf O O O O O O O O O Ce O Sc O O O Ce Sc Ce Sc O O O Ce Sc O O", "tags": "0111101011101010110111000111001100110100100001010011111111011110001000012122112121212112222112111121222122111121111221221211222222122112121121211111111111111111111111", "positions_angstrom": [[6.169, 8.598, 8.87], [1.941, 10.34, 14.051], [9.157, 0.911, 10.573], [3.093, 0.19, 15.102], [8.178, 6.117, 12.052], [3.147, 6.063, 7.111], [3.588, 6.414, 11.206], [7.966, 6.501, 6.368], [5.404, 8.138, 10.227], [7.564, 10.287, 16.098], [10.446, 2.791, 12.414], [3.481, 0.656, 8.531], [9.064, 6.221, 17.214], [1.668, 5.991, 7.801], [6.956, 7.383, 15.161], [1.436, 3.488, 6.502], [1.37, 8.828, 16.462], [3.731, 2.9, 13.758], [7.749, 8.847, 9.062], [3.53, 6.199, 15.253], [4.992, 1.232, 10.54], [1.215, 7.274, 11.84], [9.06, 3.06, 6.848], [9.16, 4.525, 7.492], [2.323, 1.757, 8.719], [10.459, 3.986, 11.303], [6.178, 3.85, 12.487], [2.006, 6.235, 10.874], [2.502, 4.258, 5.489], [5.231, 5.897, 5.711], [8.786, 7.854, 9.754], [9.392, 5.102, 11.799], [0.892, 1.212, 9.24], [1.892, 6.64, 9.281], [8.23, 8.061, 14.437], [2.512, 5.01, 15.482], [6.396, 6.218, 6.855], [4.318, 7.886, 11.413], [6.425, 4.864, 7.792], [9.197, 1.808, 7.881], [7.84, 9.696, 14.549], [5.918, 7.503, 7.711], [6.14, 3.351, 7.215], [2.119, 2.193, 7.166], [5.834, 2.175, 8.285], [3.015, 2.823, 9.766], [3.899, 4.96, 6.138], [4.935, 7.902, 12.909], [10.445, 3.09, 5.907], [4.702, 3.563, 6.466], [0.993, 5.559, 15.689], [3.353, 2.291, 12.321], [1.394, 4.746, 11.134], [9.991, 3.282, 9.911], [6.879, 5.297, 12.555], [4.136, 2.564, 10.923], [5.216, 3.746, 11.162], [8.554, 7.298, 13.092], [7.493, 2.953, 6.333], [8.876, 3.13, 16.947], [7.867, 6.976, 10.756], [10.039, 8.684, 10.292], [7.487, 3.523, 18.79], [9.209, 6.753, 8.699], [0.376, 6.528, 6.881], [5.028, 0.92, 8.949], [3.939, 1.644, 14.815], [9.854, 1.72, 9.364], [5.696, 10.062, 8.449], [9.309, 6.097, 7.251], [1.32, 4.409, 7.862], [7.384, 2.41, 17.298], [7.461, 10.107, 22.61], [7.527, 8.665, 18.873], [2.208, 2.371, 24.376], [5.712, 3.743, 22.9], [7.415, 5.942, 18.943], [2.159, 6.162, 20.663], [3.963, 6.326, 24.003], [2.177, 8.722, 20.64], [2.211, 3.741, 22.903], [5.734, 9.932, 18.909], [9.211, 8.993, 22.903], [9.19, 0.946, 20.425], [5.714, 5.181, 24.427], [7.449, 2.194, 20.346], [0.507, 7.395, 20.329], [7.46, 7.581, 22.419], [0.463, 6.328, 24.003], [0.458, 7.58, 22.419], [9.211, 7.622, 24.376], [5.612, 6.226, 20.461], [9.21, 10.002, 18.963], [5.713, 10.431, 24.426], [2.242, 4.754, 19.172], [8.98, 9.972, 16.872], [2.155, 3.451, 20.77], [0.282, 0.886, 18.417], [2.208, 7.621, 24.378], [2.363, 0.901, 16.49], [2.21, 8.992, 22.904], [7.463, 6.328, 24.002], [3.956, 7.58, 22.42], [9.655, 7.986, 15.248], [0.462, 1.078, 24.001], [0.461, 10.106, 22.613], [0.441, 2.1, 20.251], [4.077, 9.483, 15.399], [2.24, 0.998, 20.126], [9.332, 6.199, 20.392], [0.458, 2.33, 22.417], [6.376, 9.499, 16.886], [5.885, 3.107, 17.088], [0.311, 7.098, 16.736], [7.442, 7.326, 20.412], [9.211, 10.431, 24.426], [3.955, 2.33, 22.417], [5.594, 4.944, 18.742], [0.463, 4.857, 22.614], [2.212, 10.43, 24.427], [3.923, 3.408, 18.863], [5.709, 2.373, 24.372], [3.771, 5.968, 18.779], [3.914, 7.368, 20.293], [2.214, 5.18, 24.428], [3.962, 1.079, 24.001], [9.209, 2.373, 24.372], [3.962, 4.856, 22.613], [5.709, 7.622, 24.375], [9.212, 3.744, 22.901], [5.786, 0.87, 20.434], [7.462, 1.079, 23.999], [3.961, 10.106, 22.613], [9.226, 8.746, 20.777], [10.065, 9.981, 13.06], [5.711, 8.994, 22.902], [4.065, 2.018, 20.321], [7.457, 2.332, 22.416], [5.718, 3.418, 20.757], [9.179, 4.886, 18.862], [9.213, 5.181, 24.426], [5.719, 6.073, 17.146], [7.462, 4.858, 22.611], [4.083, 8.746, 18.728], [7.266, 2.659, 12.57], [0.216, 8.637, 18.695], [2.541, 3.858, 14.297], [5.128, 3.707, 13.741], [9.232, 3.493, 20.698], [2.201, 9.961, 18.392], [0.484, 3.516, 18.714], [0.2, 9.858, 15.029], [0.745, 6.081, 18.546], [7.308, 1.372, 15.954], [7.434, 1.09, 18.462], [1.104, 9.344, 11.536], [4.809, 7.675, 14.82], [8.939, 1.326, 12.722], [4.055, 2.382, 17.029], [2.63, 3.976, 16.807], [5.732, 8.738, 20.719], [10.204, 1.361, 15.092], [0.393, 2.496, 16.566], [7.237, 7.204, 17.181], [3.173, 9.057, 11.248], [4.27, 0.86, 18.392]]}, "run_times": ["melt and quench of 2 cells with the learned potential PET-MAD, 64 runs (166 atoms): 2,159 to 4,455 s each on 4 vCPUs (AMD EPYC, Intel Xeon).", "r²SCAN relaxation, 127 runs (166 atoms): 387 to 5,953 s each on 16 vCPUs (AMD EPYC, Intel Xeon).", "HSE06 single point, 4 runs (166 atoms): 468 to 1,099 s each on 16 vCPUs (AMD EPYC, Intel Xeon)."]}